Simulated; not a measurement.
{"formula": "Ca2Ni4Ge3Sb", "space_group": "P-4m2", "property": "plasma frequency and Fermi velocity", "method": {"name": "r²SCAN", "program": "The DFT code and BoltzTraP2 26.3.1", "known_error": "In our tests on 28 metals, its plasma frequencies missed the measured ones by 13% in the median and were mostly too high, most of all in the magnets Fe and FeSn, at 1.7 and 2.6 times the measured."}, "notes": ["BoltzTraP2 interpolated the bands from 765 irreducible k-points. The sums over the Fermi surface are at 300 K, without spin–orbit coupling. The plasma frequency is Drude's, unscreened. All electrons are taken to have one mean free path λ, which isn't calculated. Correlations that make electrons heavier are left out."], "values": {"plasma_frequency_eV": 4.51, "rms_fermi_velocity_1e5_m_per_s": 5.14, "resistivity_times_mean_free_path_1e-16_ohm_m2": 12.9, "lowest_plasma_frequency_eV": 2.45, "highest_plasma_frequency_eV": 5.25, "resistivity_times_mean_free_path_along_best_axis_1e-16_ohm_m2": 9.47, "resistivity_times_mean_free_path_along_worst_axis_1e-16_ohm_m2": 48.3}, "structure": {"cell": {"a": 4.18, "c": 9.737}, "sites": [["Ca", "2g", 0, 0.5, 0.2389], ["Ni", "1a", 0, 0, 0], ["Ni", "1b", 0.5, 0.5, 0], ["Ni", "2g", 0, 0.5, 0.6379], ["Ge", "1c", 0.5, 0.5, 0.5], ["Ge", "2g", 0, 0.5, 0.8818], ["Sb", "1d", 0, 0, 0.5]], "relaxed_in": "r²SCAN", "starting_structure": "a calculated one from the Alexandria database"}, "ground_state": {"method": "r²SCAN", "program": "dft", "energy_above_hull_meV_per_atom": 82, "magnetic_order": "none"}, "notes_on_the_results": {"notes": ["The plasma frequency is 5.25 eV in the ab plane and 2.45 along c, with a root mean square of 4.51. On their own k-mesh, these sums have 0.50 states per eV and atom at the Fermi level.", "The resistivity times λ is 9.47 × 10⁻¹⁶ Ω m² in the ab plane and 48.3 along c, with a harmonic mean of 12.9."]}, "run_times": {"this_property": ["r²SCAN single point with band energies (10 atoms, 256 k-points, bands at 56 k-points): 26 s on 4 vCPUs (AMD EPYC).", "r²SCAN single point with band energies, 6 runs (10 atoms, 256 k-points): from 13 s (bands at 126 k-points) to 29 s (bands at 320 k-points) on 16 vCPUs (AMD EPYC), summing to 2.4 min.", "BoltzTraP2, band interpolation and Boltzmann transport, 4 runs (10 atoms, 7 bands): from 4 s (56 irreducible k-points) to 8 s (765 irreducible k-points) on 4 vCPUs (Intel Xeon), summing to 21 s.", "Together these used 42 vCPU-minutes."]}}